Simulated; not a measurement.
{"material": "amorphous Al₀.₉Y₀.₁O₁.₅ on monolayer MoS₂", "family": "amorphous insulators on monolayer channels", "design": {"channel": "MoS2", "host": "Al", "guest": "Y", "share": 0.1, "nitrogen": 0}, "what": "one periodic stack of amorphous Al₀.₉Y₀.₁O₁.₅ and monolayer MoS₂, with two interfaces", "formula": "Al47Mo12Y5H8O82S24", "method": "A stack is periodic, with one perfect trigonal prismatic sheet of 12 formula units between the two faces of a film of the insulator. The film was melted and quenched alone by the learned potential PET-MAD, with every mass set to 25 u, and four hydrogens on each face, which extra anions balance (two H₂O in an oxide). Restraints kept it within 21 Å, the anions apart, and each hydrogen on an anion near its face. That potential, with D3's dispersion, laid the sheet on the film and set the stack's height. Then r²SCAN+rVV10 relaxed its atoms for up to about eight steps at Γ, and r²SCAN at one other k-point lined up the sheet and the film's middle by the potentials at their atoms. The insulator's edges are medians over 6 cells of the glass alone, which PET-MAD quenched and r²SCAN relaxed. They are from PBE0 with 1/ε∞ of exact exchange, in one snapshot of PET-MAD's zero-point and 300 K vibrations. The sheet is cut from the 2H crystal, as r²SCAN+rVV10 relaxes that. Its edges are the free sheet's in HSE06, each moved as spin–orbit coupling moves r²SCAN's. The code is our DFT code, but for the crystal, the spin–orbit shifts and the glass's ε∞, which are VASP's.", "check_against_measurements": {"summary": "This method failed its check, against 20 barriers for holes by photoemission on MoS₂ and WS₂ of one or more layers. A change of insulator was 1.31 eV off (root mean square), where 0.5 was allowed and predicting no change gives 1.28. The values were 1.0 eV off, and the worst, one each of TiO₂ and ZnO, 2.5 eV. Three changes of channel on silica were 0.95 eV off, against 0.57. Six conduction edges by internal photoemission were from 0.4 eV too low to 1.4 eV too high. These figures are from before hydrogen was tethered to the anions in the melt. The channel's gap, which the barrier for electrons subtracts, is unchecked, as are the density, the permittivity and the bonds.", "properties": {}}, "caveats": ["The barriers rest on the dipoles of the film's faces, which the potential and the assumed amount of hydrogen set, and the standard errors leave that out. The potential feels no long-range field, and nothing keeps a film unpolarised. So a stack's barriers are for the film's middle, between faces whose own can differ by 2 eV. An insulator that is grown on a sheet may meet it quite differently, and its screening of the sheet's gap isn't included.", "A stack has a gap if r²SCAN gives it over 0.3 eV at its one k-point. The others are averaged in, and the mean is unsound if they are the majority.", "By our own rule, a cell is partly crystallised if its cations' strongest Bragg peak is over half a perfect crystal's. Glassy ones have 0.15 to 0.4 of it, and some lie between.", "The hybrid's gaps of these glasses can miss those of real films by about 2 eV either way. Silica's is 9.9 eV against a measured 8.9 (Afanas'ev and Stesmans, 2000).", "The quick quench leaves defects in some films, such as molecules of water, or silicon with under four anions."], "against_photoemission": "This very pair wasn't compared. In the check's Al₂O₃ on monolayer MoS₂, the insulator's conduction edge over the channel's valence edge is 0.31 eV above one group's measured value, and the barrier for holes is 0.61 eV below one group's measured value. In the check's Al₂O₃ on multilayer MoS₂, the barrier for holes is within 0.1 eV of the median of 2 series of measurements (whose values span 0.0 eV). This design may miss by another amount.", "this_stack": {"electron_barrier_ev": 1.914, "hole_barrier_ev": 3.048, "r2scan_gap_at_one_k_point_ev": 2.087}, "mean_of_all_stacks": {"electron_barrier_ev": 2.237, "hole_barrier_ev": 2.722, "percent_with_a_gap": 100.0}, "partly_crystallised": false, "strongest_bragg_peak_of_the_cations": 0.26, "closest_pair_across_without_hydrogen": {"atoms": "S–O", "angstrom": 2.83}, "hydrogens_on_no_anion": 0, "oxygens_with_two_or_more_hydrogens": 0, "quench_ps": 15.0, "structure_from_learned_potential": {"lattice_angstrom": [[11.0, 0.0, 0.0], [-5.5, 9.526, 0.0], [0.0, 0.0, 24.349]], "sites_fractional": [["Mo", 0.1615, 0.6636, 0.0578], ["S", 0.829, 0.3305, 0.993], ["S", 0.8283, 0.3295, 0.1202], ["Mo", 0.3291, 0.9974, 0.0577], ["S", 0.9954, 0.6635, 0.9935], ["S", 0.9945, 0.6652, 0.1208], ["Mo", 0.163, 0.1651, 0.0573], ["S", 0.8288, 0.8307, 0.9926], ["S", 0.8278, 0.8303, 0.1205], ["Mo", 0.3286, 0.496, 0.0564], ["S", 0.9969, 0.1644, 0.9931], ["S", 0.9953, 0.164, 0.1209], ["Mo", 0.496, 0.8307, 0.0565], ["S", 0.1623, 0.4981, 0.9931], ["S", 0.1624, 0.4968, 0.1209], ["Mo", 0.4952, 0.3308, 0.0568], ["S", 0.1631, 0.9985, 0.9938], ["S", 0.1614, 0.9974, 0.121], ["Mo", 0.6619, 0.6632, 0.056], ["S", 0.3286, 0.3299, 0.993], ["S", 0.3297, 0.3317, 0.1209], ["Mo", 0.8298, 0.9972, 0.0568], ["S", 0.4949, 0.6635, 0.9923], ["S", 0.495, 0.6631, 0.1189], ["Mo", 0.6625, 0.1633, 0.0567], ["S", 0.3267, 0.83, 0.9943], ["S", 0.3298, 0.8306, 0.1215], ["Mo", 0.8278, 0.4969, 0.057], ["S", 0.495, 0.1633, 0.9932], ["S", 0.4972, 0.1653, 0.1208], ["Mo", 0.9947, 0.8307, 0.0568], ["S", 0.6614, 0.4961, 0.9926], ["S", 0.6615, 0.4978, 0.1206], ["Mo", 0.9959, 0.3303, 0.0568], ["S", 0.6641, 0.9976, 0.9933], ["S", 0.6635, 0.9972, 0.1205], ["O", 0.6221, 0.5707, 0.4045], ["O", 0.3576, 0.5396, 0.348], ["O", 0.4217, 0.4718, 0.75], ["O", 0.6879, 0.4459, 0.603], ["Al", 0.3726, 0.2143, 0.8213], ["O", 0.44, 0.0179, 0.6216], ["O", 0.1917, 0.9425, 0.5647], ["Al", 0.5668, 0.4264, 0.7545], ["O", 0.564, 0.6992, 0.518], ["O", 0.1696, 0.9084, 0.7734], ["Al", 0.7431, 0.8472, 0.4991], ["O", 0.1365, 0.2505, 0.3312], ["O", 0.137, 0.8113, 0.4673], ["Al", 0.8489, 0.2645, 0.5477], ["O", 0.2411, 0.2121, 0.7718], ["Al", 0.2698, 0.3774, 0.5991], ["O", 0.2208, 0.9494, 0.3662], ["O", 0.6934, 0.9479, 0.6427], ["O", 0.3413, 0.8155, 0.308], ["O", 0.2521, 0.0582, 0.8583], ["Al", 0.8891, 0.7831, 0.6227], ["O", 0.372, 0.7363, 0.4276], ["O", 0.8328, 0.7951, 0.3692], ["Al", 0.9774, 0.0966, 0.3235], ["O", 0.5895, 0.9901, 0.2467], ["Al", 0.4529, 0.9868, 0.2802], ["Al", 0.9145, 0.8321, 0.3002], ["O", 0.9638, 0.799, 0.6845], ["O", 0.1509, 0.6486, 0.3713], ["Al", 0.6066, 0.7706, 0.6534], ["Al", 0.2628, 0.8064, 0.7682], ["Al", 0.8401, 0.03, 0.5994], ["Al", 0.1722, 0.521, 0.8018], ["Al", 0.5445, 0.53, 0.5292], ["O", 0.9388, 0.7121, 0.5666], ["Al", 0.8698, 0.0023, 0.7918], ["O", 0.4247, 0.6844, 0.6653], ["O", 0.1565, 0.671, 0.8212], ["Al", 0.1106, 0.4012, 0.4868], ["O", 0.3797, 0.3068, 0.3818], ["Al", 0.7993, 0.6754, 0.4284], ["Al", 0.4459, 0.506, 0.8306], ["O", 0.6607, 0.8593, 0.4402], ["O", 0.1826, 0.435, 0.5545], ["O", 0.2125, 0.0729, 0.6709], ["Al", 0.1378, 0.2676, 0.8103], ["O", 0.477, 0.8789, 0.8943], ["O", 0.5096, 0.255, 0.7763], ["O", 0.8862, 0.849, 0.7895], ["Al", 0.3325, 0.8947, 0.5751], ["O", 0.4279, 0.081, 0.4526], ["Al", 0.5531, 0.1517, 0.3967], ["O", 0.9332, 0.263, 0.4854], ["O", 0.7053, 0.5492, 0.5027], ["Y", 0.593, 0.2254, 0.6343], ["Al", 0.0703, 0.9373, 0.8263], ["Al", 0.7361, 0.8901, 0.3739], ["O", 0.0967, 0.5086, 0.6469], ["Al", 0.3722, 0.7059, 0.3576], ["Al", 0.2541, 0.2359, 0.4888], ["Al", 0.5258, 0.3978, 0.4262], ["Al", 0.8044, 0.435, 0.3805], ["O", 0.9143, 0.211, 0.6029], ["O", 0.7045, 0.9726, 0.8115], ["O", 0.1659, 0.0594, 0.4705], ["O", 0.2485, 0.4405, 0.8404], ["O", 0.8117, 0.9518, 0.2946], ["O", 0.0191, 0.7415, 0.2957], ["Al", 0.2979, 0.2537, 0.7027], ["O", 0.1142, 0.5594, 0.4893], ["Al", 0.8132, 0.5319, 0.5524], ["O", 0.9162, 0.449, 0.5586], ["O", 0.9061, 0.4945, 0.2234], ["Al", 0.4928, 0.7877, 0.4769], ["O", 0.3303, 0.0228, 0.2459], ["Al", 0.1753, 0.7897, 0.3307], ["O", 0.7429, 0.2291, 0.6907], ["O", 0.4923, 0.1147, 0.3313], ["Al", 0.1577, 0.0616, 0.602], ["Al", 0.246, 0.9774, 0.4358], ["Al", 0.2595, 0.3735, 0.375], ["O", 0.0576, 0.0053, 0.2961], ["O", 0.5704, 0.8019, 0.3381], ["O", 0.5568, 0.7025, 0.2417], ["O", 0.4575, 0.482, 0.5945], ["O", 0.8804, 0.8178, 0.4803], ["O", 0.4582, 0.9023, 0.521], ["Y", 0.977, 0.3005, 0.6899], ["O", 0.0238, 0.0897, 0.8329], ["O", 0.8829, 0.3345, 0.3808], ["O", 0.0298, 0.7988, 0.8729], ["O", 0.2239, 0.2175, 0.5622], ["O", 0.6951, 0.5555, 0.7092], ["Al", 0.4409, 0.6431, 0.7408], ["Al", 0.8673, 0.5867, 0.2699], ["O", 0.4757, 0.3309, 0.6762], ["O", 0.6374, 0.33, 0.4143], ["O", 0.7749, 0.9924, 0.5341], ["Y", 0.6571, 0.0241, 0.7255], ["O", 0.4469, 0.8957, 0.7753], ["Al", 0.0438, 0.8557, 0.5155], ["O", 0.638, 0.5648, 0.8081], ["O", 0.8835, 0.0872, 0.7293], ["Al", 0.1373, 0.9005, 0.7023], ["O", 0.1967, 0.3375, 0.4465], ["O", 0.6617, 0.1033, 0.435], ["Al", 0.1068, 0.5465, 0.5731], ["O", 0.4351, 0.3732, 0.4896], ["O", 0.6671, 0.1994, 0.5451], ["O", 0.2643, 0.6214, 0.743], ["O", 0.7855, 0.69, 0.2603], ["Al", 0.2489, 0.6676, 0.666], ["O", 0.4369, 0.3599, 0.2683], ["O", 0.9011, 0.5895, 0.423], ["O", 0.2435, 0.7172, 0.5913], ["O", 0.7006, 0.6983, 0.6215], ["O", 0.877, 0.0724, 0.3853], ["Al", 0.8459, 0.1932, 0.4211], ["O", 0.4699, 0.6788, 0.8167], ["O", 0.7515, 0.4829, 0.3215], ["Y", 0.5791, 0.5646, 0.3107], ["O", 0.0483, 0.351, 0.7775], ["Al", 0.5615, 0.0747, 0.4967], ["O", 0.2275, 0.8042, 0.6953], ["O", 0.9655, 0.9659, 0.5993], ["Al", 0.7425, 0.6983, 0.7593], ["Y", 0.2888, 0.1482, 0.3101], ["O", 0.6328, 0.7612, 0.7263], ["Al", 0.5977, 0.5031, 0.6446], ["Al", 0.5299, 0.8571, 0.831], ["O", 0.4186, 0.3546, 0.8636], ["Al", 0.6342, 0.8726, 0.2701], ["Al", 0.0864, 0.6468, 0.4359], ["O", 0.2028, 0.3156, 0.6643], ["H", 0.8512, 0.3943, 0.2261], ["H", 0.2813, 0.9779, 0.2126], ["H", 0.5887, 0.6891, 0.2066], ["H", 0.4322, 0.3637, 0.2289], ["H", 0.5138, 0.9729, 0.9075], ["H", 0.2529, 0.0687, 0.8977], ["H", 0.1047, 0.6994, 0.847], ["H", 0.9319, 0.7357, 0.88]]}, "structure_after_r2scan": {"lattice_angstrom": [[11.0, 0.0, 0.0], [-5.5, 9.526, 0.0], [0.0, 0.0, 24.349]], "sites_fractional": [["Mo", 0.1539, 0.6335, 0.0548], ["S", 0.8217, 0.3006, 0.99], ["S", 0.8206, 0.2999, 0.1181], ["Mo", 0.3216, 0.9666, 0.0545], ["S", 0.9879, 0.633, 0.9899], ["S", 0.9875, 0.6353, 0.1179], ["Mo", 0.1551, 0.1345, 0.0549], ["S", 0.8219, 0.8009, 0.9891], ["S", 0.8208, 0.7996, 0.1176], ["Mo", 0.3202, 0.4661, 0.0535], ["S", 0.989, 0.1345, 0.9901], ["S", 0.9872, 0.1334, 0.1187], ["Mo", 0.4879, 0.8009, 0.0536], ["S", 0.1534, 0.4671, 0.99], ["S", 0.1546, 0.4667, 0.1185], ["Mo", 0.488, 0.3007, 0.0538], ["S", 0.1559, 0.9687, 0.9906], ["S", 0.154, 0.9661, 0.1185], ["Mo", 0.655, 0.6335, 0.0529], ["S", 0.3201, 0.2993, 0.9899], ["S", 0.3224, 0.3015, 0.1185], ["Mo", 0.8218, 0.967, 0.0539], ["S", 0.487, 0.6335, 0.9889], ["S", 0.4881, 0.6331, 0.1163], ["Mo", 0.6551, 0.1332, 0.0539], ["S", 0.3187, 0.7986, 0.9907], ["S", 0.322, 0.8004, 0.1188], ["Mo", 0.8211, 0.4672, 0.0543], ["S", 0.4877, 0.1332, 0.9899], ["S", 0.4892, 0.1345, 0.118], ["Mo", 0.9879, 0.8003, 0.0534], ["S", 0.6548, 0.4663, 0.9893], ["S", 0.6544, 0.4678, 0.1181], ["Mo", 0.9878, 0.3004, 0.0544], ["S", 0.6561, 0.967, 0.9899], ["S", 0.6551, 0.9663, 0.118], ["O", 0.623, 0.5766, 0.4044], ["O", 0.3583, 0.5447, 0.3477], ["O", 0.4267, 0.4872, 0.7529], ["O", 0.6911, 0.4548, 0.6048], ["Al", 0.3782, 0.2263, 0.8234], ["O", 0.4399, 0.0301, 0.6195], ["O", 0.1915, 0.9482, 0.5649], ["Al", 0.5686, 0.4381, 0.7561], ["O", 0.5654, 0.7051, 0.5182], ["O", 0.1742, 0.9169, 0.774], ["Al", 0.7449, 0.8539, 0.4999], ["O", 0.1374, 0.2554, 0.3316], ["O", 0.1383, 0.8177, 0.4678], ["Al", 0.8516, 0.2726, 0.5488], ["O", 0.2474, 0.2237, 0.773], ["Al", 0.2714, 0.3842, 0.5999], ["O", 0.2212, 0.9538, 0.3667], ["O", 0.6978, 0.9577, 0.644], ["O", 0.3427, 0.8211, 0.3085], ["O", 0.2583, 0.0679, 0.859], ["Al", 0.8914, 0.7901, 0.6233], ["O", 0.3747, 0.7429, 0.4273], ["O", 0.836, 0.8019, 0.3699], ["Al", 0.9786, 0.1017, 0.3237], ["O", 0.5922, 0.997, 0.2477], ["Al", 0.4546, 0.9931, 0.2807], ["Al", 0.9158, 0.8372, 0.3004], ["O", 0.9692, 0.8051, 0.6843], ["O", 0.1507, 0.6533, 0.3717], ["Al", 0.6102, 0.7806, 0.6551], ["Al", 0.2668, 0.8132, 0.7688], ["Al", 0.8428, 0.038, 0.5999], ["Al", 0.1748, 0.5305, 0.8036], ["Al", 0.546, 0.5364, 0.53], ["O", 0.9396, 0.719, 0.5669], ["Al", 0.8748, 0.0119, 0.7942], ["O", 0.4289, 0.6955, 0.6675], ["O", 0.1596, 0.6809, 0.8226], ["Al", 0.1127, 0.4086, 0.4872], ["O", 0.3799, 0.3117, 0.3826], ["Al", 0.7999, 0.6813, 0.4289], ["Al", 0.4508, 0.5189, 0.8327], ["O", 0.6634, 0.8657, 0.4407], ["O", 0.1841, 0.4417, 0.5552], ["O", 0.2144, 0.0799, 0.6716], ["Al", 0.1425, 0.2781, 0.8114], ["O", 0.4726, 0.9055, 0.8921], ["O", 0.5158, 0.2683, 0.7788], ["O", 0.8915, 0.8591, 0.7904], ["Al", 0.3331, 0.9018, 0.5745], ["O", 0.4287, 0.0877, 0.4536], ["Al", 0.5541, 0.1573, 0.3976], ["O", 0.9352, 0.2697, 0.4864], ["O", 0.7062, 0.5549, 0.5036], ["Y", 0.5951, 0.2338, 0.6357], ["Al", 0.0761, 0.9473, 0.8271], ["Al", 0.7383, 0.8956, 0.3744], ["O", 0.1017, 0.517, 0.648], ["Al", 0.3739, 0.7112, 0.3577], ["Al", 0.2553, 0.2423, 0.4892], ["Al", 0.5269, 0.4042, 0.4265], ["Al", 0.8059, 0.4408, 0.3812], ["O", 0.9175, 0.2189, 0.6037], ["O", 0.71, 0.9825, 0.8145], ["O", 0.1667, 0.0659, 0.4708], ["O", 0.2516, 0.4504, 0.842], ["O", 0.8135, 0.9566, 0.2947], ["O", 0.0207, 0.7464, 0.2952], ["Al", 0.2984, 0.2587, 0.7033], ["O", 0.1154, 0.5664, 0.4898], ["Al", 0.8147, 0.5384, 0.5532], ["O", 0.919, 0.4568, 0.5601], ["O", 0.9014, 0.4959, 0.2229], ["Al", 0.4947, 0.7942, 0.4769], ["O", 0.3311, 0.0281, 0.2464], ["Al", 0.1759, 0.7944, 0.331], ["O", 0.7461, 0.2362, 0.6913], ["O", 0.4932, 0.1199, 0.3322], ["Al", 0.1595, 0.0681, 0.6024], ["Al", 0.2467, 0.9837, 0.4364], ["Al", 0.2602, 0.379, 0.3752], ["O", 0.0592, 0.0105, 0.2964], ["O", 0.5734, 0.8077, 0.3384], ["O", 0.5505, 0.7069, 0.2427], ["O", 0.4593, 0.4886, 0.5954], ["O", 0.8817, 0.8241, 0.4806], ["O", 0.4595, 0.9086, 0.521], ["Y", 0.9797, 0.3095, 0.6907], ["O", 0.0304, 0.0998, 0.8342], ["O", 0.8845, 0.3407, 0.3822], ["O", 0.0332, 0.8094, 0.8742], ["O", 0.2268, 0.2243, 0.5629], ["O", 0.6974, 0.5662, 0.7108], ["Al", 0.4458, 0.6581, 0.7437], ["Al", 0.8677, 0.5912, 0.2699], ["O", 0.4777, 0.3411, 0.6787], ["O", 0.6382, 0.336, 0.4148], ["O", 0.7765, 0.9989, 0.5349], ["Y", 0.6647, 0.0336, 0.7273], ["O", 0.4528, 0.9033, 0.7743], ["Al", 0.0444, 0.862, 0.5157], ["O", 0.6423, 0.5772, 0.8101], ["O", 0.8895, 0.0969, 0.7315], ["Al", 0.1413, 0.9076, 0.7029], ["O", 0.1987, 0.3448, 0.4469], ["O", 0.6631, 0.11, 0.4362], ["Al", 0.1097, 0.5543, 0.5739], ["O", 0.4362, 0.3801, 0.49], ["O", 0.6702, 0.2082, 0.5458], ["O", 0.2681, 0.6329, 0.7453], ["O", 0.7859, 0.695, 0.2609], ["Al", 0.2532, 0.6765, 0.6666], ["O", 0.4393, 0.3642, 0.2687], ["O", 0.902, 0.5957, 0.4236], ["O", 0.2464, 0.7252, 0.5919], ["O", 0.7027, 0.7069, 0.623], ["O", 0.8776, 0.0787, 0.3852], ["Al", 0.8473, 0.1987, 0.4222], ["O", 0.4743, 0.6925, 0.8203], ["O", 0.7536, 0.4888, 0.3222], ["Y", 0.5797, 0.5699, 0.3102], ["O", 0.0529, 0.3609, 0.7784], ["Al", 0.5633, 0.0822, 0.498], ["O", 0.2323, 0.813, 0.6959], ["O", 0.9676, 0.9735, 0.6004], ["Al", 0.7458, 0.7087, 0.761], ["Y", 0.2891, 0.1531, 0.3107], ["O", 0.6374, 0.7737, 0.7283], ["Al", 0.6004, 0.5123, 0.6461], ["Al", 0.5338, 0.8716, 0.8329], ["O", 0.4227, 0.3666, 0.8655], ["Al", 0.6358, 0.878, 0.2703], ["Al", 0.0872, 0.6531, 0.4363], ["O", 0.2047, 0.3219, 0.665], ["H", 0.8504, 0.3957, 0.2266], ["H", 0.2784, 0.9799, 0.2141], ["H", 0.5491, 0.6851, 0.2043], ["H", 0.4457, 0.3617, 0.2292], ["H", 0.4933, 0.9994, 0.8999], ["H", 0.2595, 0.0703, 0.8987], ["H", 0.1083, 0.7098, 0.8484], ["H", 0.9348, 0.7467, 0.8805]]}, "definitions": "The barrier for holes is the channel's valence edge less the insulator's, and that for electrons is the insulator's conduction edge less the channel's. By our own rule, the glass's valence edge passes over one filled level for every 20 anions, which in oxides usually puts it 0.2 to 0.7 eV under the highest, and with nitrogen can put it further. Its conduction edge passes over up to as many empty levels that are spread over fewer than ten atoms.", "run_times": ["r²SCAN and HSE06 on the channel in our DFT code, 2 runs (3 to 12 atoms): 8 to 30 s each on 16 vCPUs (AMD EPYC, Intel Xeon).", "melt, quench and vibrations of the glass with PET-MAD, 6 runs (120 atoms): 1,290 to 1,602 s each on 4 vCPUs (Intel Xeon).", "r²SCAN relaxation of the glass in our DFT code, 6 runs (120 atoms): 128 to 296 s each on 16 vCPUs (AMD EPYC, Intel Xeon).", "levels of the glass in our DFT code, once with HSE06 and twice with dielectric-dependent PBE0, 6 runs (120 atoms): 147 to 430 s each on 16 vCPUs (AMD EPYC, Intel Xeon).", "melt and quench of the film with PET-MAD, 16 runs (142 atoms): 984 to 2,576 s each on 4 vCPUs (AMD EPYC, Intel Xeon).", "relaxation of the sheet on the film with PET-MAD and D3, 16 runs (178 atoms): 460 to 798 s each on 4 vCPUs (AMD EPYC, Intel Xeon).", "r²SCAN+rVV10 relaxation of the stack in our DFT code, 16 runs (178 atoms): 43 to 178 s each on 16 vCPUs (AMD EPYC, Intel Xeon)."]}